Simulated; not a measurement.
{"property": "migration barrier, by several methods", "host": "Ga2O3", "host_structure": "β-phase", "defect": "interstitial Cr", "charge": 3, "unpaired_electrons": 3, "definition": "The highest point of the lowest path that was found on which the guest can travel without end in at least one direction, counted from the defect's lowest form (a form is a relaxed local minimum), at a fixed charge and spin. As for diffusion in equilibrium, the path needn't pass through that form, though a guest that starts there has to get out of it first. The guest may take a host atom's site while that atom stays beside it (within 3.3 Å for the lowest form, unless the path has a lower one, and about 4.5 Å on the way, or 0.3 Å more in the larger cell). It leaves out the energy to form the defect, and any trapping at others. That path is r²SCAN's, for travel along [0 0 1]. A rough first look in r²SCAN tried the charges +3, +2, +1 and 0. This one was taken as the lowest of those over part of the gap. It needn't be the stable one at a given Fermi level.", "in_every_method": "The structures are r²SCAN's, in fixed supercells on the host's r²SCAN lattice, and the other methods' values are at those. A method shares the doubts of those that it builds on. There is no zero-point, thermal or spin–orbit term, and the two functionals have no added dispersion term. The number of unpaired electrons is held. A charged cell has a uniform background, and no correction, which would nearly cancel in a barrier.", "check_against_measurements": "The only measured barriers of interstitials in oxides were of H, Li and He in TiO₂, SnO₂ and In₂O₃. The methods agreed far better with each other than with those. The search can miss a lower form or path, which no later method would mend, and a measured barrier can include trapping or be along a harder direction.", "methods": [{"method": "r²SCAN", "program": "dft", "how": "Plane-wave PAW DFT, on the host's r²SCAN lattice, with the supercell fixed and all atoms free. Forms were relaxed from many starts and joined by climbing-image elastic bands, in r²SCAN at 420 eV, in 90 sites with one mean-value k-point. The search then went on from its low forms and hops in 240 sites with one mean-value k-point. In all it took 230 relaxations and 222 bands in r²SCAN. r²SCAN's barrier is from single points on the deciding structures, at 520 eV with 2×2×2 k-points. Those runs were made earlier, and aren't among the times below.", "known_error": "It missed 5 measured barriers in oxides by 0.42 eV on average (at worst 1.16 too low).", "doubts": ["Some of these results are doubtful; see the notes after them."], "barrier_eV": 1.43, "notes_on_the_results": {"doubts": ["In r²SCAN a form with the displaced host atom further from the guest, or the host further rearranged, lies up to 0.3 eV below the lowest compact form. It isn't the zero here, so the barrier may be too low by that much, or the defect may break up before it travels.", "By the program's test, r²SCAN's top is a crossing of two electronic states, and not a smooth saddle."]}}, {"method": "HSE06", "program": "dft", "how": "r²SCAN's value, plus the change from r²SCAN to HSE06 in self-consistent single points, in 90 sites at 520 eV with one mean-value k-point.", "known_error": "It missed 5 measured barriers in oxides by 0.44 eV on average (at worst 1.17 too low).", "barrier_eV": 1.37}, {"method": "RPA+ on r²SCAN's orbitals", "program": "dft", "how": "r²SCAN's value, plus the change from r²SCAN to exact exchange with random-phase correlation and a local short-range correction, evaluated once on r²SCAN's orbitals. That is for the whole cell of 90 sites at 500 eV, without the cores' correlation, at the one k-point (½, ½, 0).", "known_error": "It missed 5 measured barriers in oxides by 0.47 eV on average (at worst 1.16 too low). Another k-point moved its change by up to 0.24 eV in a test with a small gap, and by 0.03 or less in four others.", "barrier_eV": 1.4, "each_run_with_its_scf": ["31.5 minutes on 32 vCPUs, with 31 GiB", "32.8 minutes on 32 vCPUs, with 31 GiB"]}, {"method": "RPA+ on HSE06's orbitals", "program": "dft", "how": "HSE06's value, plus the change from HSE06 to exact exchange with random-phase correlation and a local short-range correction, evaluated once on HSE06's orbitals. That is for the whole cell of 90 sites at 500 eV, without the cores' correlation, at the one k-point (½, ½, 0).", "known_error": "It missed 5 measured barriers in oxides by 0.47 eV on average (at worst 1.16 too low). Other k-points moved its change by up to 0.05 eV in five hops in Si and Ge.", "barrier_eV": 1.38, "each_run_with_its_scf": ["40.5 minutes on 60 vCPUs, with 45 GiB", "51.7 minutes on 60 vCPUs, with 45 GiB"]}, {"method": "CCSD(T) embedded in RPA+", "program": "dft", "how": "The value in RPA+ on HSE06's orbitals, plus the change when coupled cluster with singles, doubles and perturbative triples replaces it for 59 electrons on and around 1 Cr and 6 O, in the same cell and at the same k-point. It keeps about 8 to 11 virtual natural orbitals for each occupied one, with an MP2 correction for more. The rest of the crystal stays in RPA+.", "known_error": "It missed 5 measured barriers in oxides by 0.46 eV on average (at worst 1.13 too low). A larger region or more virtual orbitals moved it by up to 0.03 eV in five simple closed-shell hops.", "barrier_eV": 1.43, "each_run_with_its_scf_and_rpa": ["117.1 minutes on 60 vCPUs, with 78 GiB", "74.5 minutes on 60 vCPUs, with 78 GiB"]}], "warnings_in_those_runs": {"correlation_precision": "With these settings, the correlated method runs partly below double precision."}, "structures": {"about": "r²SCAN's places in the smaller cell, in Å, of the atoms near the change, at the minimum and then at the saddle, where like atoms are paired by nearness. The saddle needn't lie beside the minimum, so the arrows needn't show a single hop, and an atom's periodic image may be nearer to the guest than the place that is shown. A star marks CCSD(T)'s region.", "unit_cell_ang": [[12.255, 0.0, 0.0], [0.0, 3.039, 0.0], [-1.386, 0.0, 5.64]], "supercell_ang": [[0.0, -9.117, 0.0], [7.513, -4.558, -5.64], [10.869, 0.0, 5.64]], "atoms": ["Cr* 0.00 0.00 0.00 → 0.20 0.00 -0.74", "O* 0.35 -1.48 -1.11 → 0.43 -1.75 -1.10", "O* 0.35 1.48 -1.12 → 0.43 1.75 -1.10", "O* -1.93 0.00 -0.07 → -1.71 0.00 -0.14", "O* 1.92 0.00 0.62 → 1.87 0.00 0.60", "O* -0.21 1.38 1.57 → -0.26 1.52 1.66", "O* -0.21 -1.39 1.57 → -0.26 -1.52 1.66", "O 2.64 0.00 -1.92 → 2.30 0.00 -1.85", "Ga 0.95 0.00 2.25 → 0.70 0.00 2.08", "O -1.10 0.00 -3.27 → -0.99 0.00 -3.10", "Ga 2.27 -1.57 -0.85 → 2.33 -1.67 -0.78", "Ga 2.27 1.57 -0.85 → 2.33 1.66 -0.78", "Ga -2.17 0.00 -1.90 → -2.29 0.00 -1.90", "Ga -2.24 1.53 1.38 → -2.16 1.54 1.35", "Ga -2.24 -1.54 1.38 → -2.16 -1.54 1.35", "Ga -0.67 -3.00 -1.36 → -0.75 -3.09 -1.39", "Ga -0.67 3.00 -1.36 → -0.75 3.09 -1.39"]}, "run_times": ["r²SCAN single point, in the DFT code, 2 runs (91 atoms): 14 to 17 s each on 16 vCPUs (AMD EPYC).", "HSE06 single point, in the DFT code, 2 runs (91 atoms): 114 to 187 s each on 16 vCPUs (AMD EPYC).", "RPA+ single point on r²SCAN's orbitals, in the DFT code, 2 runs (91 atoms): 1,889 to 1,967 s each on 32 vCPUs (AMD EPYC).", "RPA+ single point on HSE06's orbitals, in the DFT code, 2 runs (91 atoms): 2,430 to 3,106 s each on 60 vCPUs (Intel Xeon).", "CCSD(T) within RPA+ single point on HSE06's orbitals, in the DFT code, 2 runs (91 atoms): 4,470 to 7,026 s each on 60 vCPUs (AMD EPYC, Intel Xeon)."]}